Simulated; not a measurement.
{"molecule": "CoCp(CO)(SMe2)", "what": "The cross section and rate for the ionisation of carbonyl(cyclopentadienyl)(dimethyl sulfide)cobalt by electrons, with its polarisability, in the gas", "formula": "C8H11CoOS", "ligands": {"Cp": "cyclopentadienyl", "CO": "carbonyl", "SMe2": "dimethyl sulfide"}, "about": "Each species is calculated as one molecule in vacuum, in its lowest form found. Molecules are chosen to fill series, and some have never been made.", "series": ["The ions of MCp(CO)(SMe2), in the gas", "The ions of CoCp(CO)L (L neutral), in the gas"], "method": {"structure": "The lowest form found of the neutral, a singlet, from starts that the learned potential OrbMol-v2 proposed. It was relaxed in ωB97X-D3(BJ), in PySCF.", "cross_section": "The binary-encounter-Bethe (BEB) model of Kim and Rudd (Phys. Rev. A 50, 3954), a formula with no fitted constant, on the binding and kinetic energies of Hartree–Fock orbitals from PySCF 2.15.1. Those are in def2-TZVP. The level with the largest share (58%) of the orbital that ωB97X-D3(BJ)'s ion lacks is moved to ωB97M-V's vertical ionisation energy, as is any that lies above that, and the others keep Hartree–Fock's energies, which are often too deep. The rates depend strongly on those levels, so they're rougher than the peak. It's the total over all the ions that a collision gives, but leaves out excitation followed by autoionisation. Orbitals of like energies are listed together. Atoms beyond Ne have that basis uncontracted, and SBKJC core potentials, after Huo and Kim (Chem. Phys. Lett. 319, 576). Ionisation from those cores is left out.", "on_G₀W₀'s_levels": "The same sum, on ωB97X-D3(BJ)'s orbitals in that basis, with their binding energies from PySCF's G₀W₀ (density-fitted, by analytic continuation), and with no level moved. Each estimates a band of the photoelectron spectrum, without spin–orbit coupling, though beyond about 20 eV a real band often breaks up into satellites. Levels that DFT puts deeper than 40 eV only keep DFT's energies, and are marked so. A level's make-up is Löwdin's, in the free atoms' orbitals.", "dipole_and_polarisability": "ωB97M-V without its VV10 term, in PySCF, with all electrons in x2c-TZVPPall and diffuse functions. The polarisability is the electronic part alone, from the dipole in small static fields."}, "checks_against_measurements": ["On 1 measured peak cross section of a transition metal's compound, BEB on Hartree–Fock's levels is off by 0.30 Å² (2.0%), but that is too few to judge. BEB on G₀W₀'s levels is off by 9.7%.", "The rates, and the cross sections away from the peak, aren't checked.", "On 23 measured first photoelectron bands of transition metals' compounds (mostly closed shells), G₀W₀ is off by a mean of 0.25 eV (2.6%) and at most 0.7 eV, which passes the limit of 5% that was set beforehand. Their deeper levels aren't checked.", "On 16 measured polarisabilities (of hydrides, halides, three metallocenes and OsO4), ωB97M-V is off by a mean of 0.31 Å³ (3.6%), which passes the limit of 6% that was set beforehand, as do its trends. It had no case like this one, so this counts as unchecked."], "doubts": ["Some of these results are doubtful; see the notes after them."], "vertical_ionisation_energy_eV": {"ωB97M-V": 6.14, "PBE0-D3(BJ)": 6.11, "r²SCAN-D4": 6.29, "B2GP-PLYP-D3(BJ)": 7.08}, "Hartree–Fock_orbitals_[binding_eV,kinetic_eV,electrons]": [[7.3, 65.1, 2, "moved to the ionisation energy"], [8.8, 36.4, 2], [10.5, 145.9, 4], [10.6, 57.5, 2], [11.5, 170.3, 2], [12.3, 96.2, 2], [13.7, 95.8, 2], [14.0, 37.9, 4], [14.0, 54.9, 2], [14.2, 33.1, 2], [14.5, 34.5, 2], [15.1, 40.7, 2], [15.8, 29.0, 2], [16.2, 47.1, 2], [16.3, 27.5, 2], [16.8, 42.2, 2], [16.8, 53.0, 2], [17.1, 32.3, 2], [17.8, 38.5, 2], [19.0, 32.0, 2], [19.7, 36.6, 4], [21.3, 67.2, 2], [22.8, 26.1, 2], [25.8, 41.6, 4], [26.4, 34.1, 2], [29.8, 22.0, 2], [31.6, 38.4, 2], [40.0, 76.9, 2], [78.7, 114.5, 6], [121.8, 60.4, 2], [306.0, 435.9, 16], [561.2, 794.4, 2]], "BEB_cross_section_Å²": {"8 eV": 0.462, "10 eV": 1.13, "12 eV": 2.09, "15 eV": 3.87, "20 eV": 8.32, "30 eV": 15.9, "50 eV": 22.9, "70 eV": 24.9, "100 eV": 24.9, "200 eV": 20.7, "500 eV": 12.7, "1000 eV": 7.85}, "its_peak": {"eV": 83, "Å²": 25.2}, "BEB_rate_coefficient_for_Maxwellian_electrons_m³_per_s": {"kT = 2 eV": {"value": 1.5e-15, "with_the_methods'_highest_and_lowest_ionisation_energies": [9.5e-16, 1.5e-15]}, "kT = 3 eV": {"value": 7.2e-15, "with_the_methods'_highest_and_lowest_ionisation_energies": [5.7e-15, 7.3e-15]}, "kT = 5 eV": {"value": 3.5e-14, "with_the_methods'_highest_and_lowest_ionisation_energies": [3.1e-14, 3.6e-14]}, "kT = 10 eV": {"value": 1.7e-13, "with_the_methods'_highest_and_lowest_ionisation_energies": [1.6e-13, 1.7e-13]}}, "on_G₀W₀'s_levels": {"G₀W₀_levels_[binding_eV,kinetic_eV,electrons,make-up]": [[6.3, 106.9, 2, "48% C 2p, 39% Co 3d"], [6.6, 179.4, 2, "85% Co 3d"], [7.1, 179.8, 2, "87% Co 3d"], [8.5, 66.1, 2, "43% C 2p, 29% S 3p"], [8.5, 131.2, 2, "56% Co 3d, 31% C 2p"], [9.0, 90.0, 2, "58% C 2p, 37% Co 3d"], [10.0, 62.7, 2, "46% S 3p, 25% Co 3d"], [12.0, 40.4, 2, "38% C 2p, 34% S 3p"], [12.9, 37.9, 6, "73% C 2p"], [13.2, 30.6, 2, "55% C 2p, 22% H 1s"], [13.4, 38.6, 2, "67% C 2p"], [13.7, 38.3, 2, "67% C 2p, 26% H 1s"], [14.5, 33.9, 2, "54% C 2p, 30% H 1s"], [14.6, 49.3, 4, "49% O 2p, 36% C 2p"], [14.6, 51.7, 2, "40% C 2p, 27% O 2p"], [15.1, 27.8, 2, "53% C 2p, 24% H 1s"], [15.7, 25.4, 2, "55% C 2p, 26% H 1s"], [15.9, 31.1, 2, "47% C 2p"], [17.3, 28.7, 2, "54% C 2p, 29% H 1s"], [17.7, 38.7, 4, "46% C 2p, 25% C 2s"], [17.9, 63.1, 2, "37% O 2p, 25% C 2s"], [20.2, 27.2, 2, "28% S 3s, 24% H 1s"], [22.2, 42.7, 4, "56% C 2s, 29% C 2p"], [23.2, 35.0, 2, "53% C 2s, 35% H 1s"], [25.5, 21.7, 2, "38% S 3s, 31% C 2s"], [26.7, 39.0, 2, "62% C 2s, 25% C 2p"], [33.3, 77.9, 2, "58% O 2s"], [67.1, 114.4, 4, "100% Co 3p", "DFT's"], [68.0, 114.0, 2, "99% Co 3p", "DFT's"], [105.4, 60.2, 2, "96% Co 3s", "DFT's"], [280.1, 435.5, 16, "99% C 1s", "DFT's"], [524.1, 793.7, 2, "100% O 1s", "DFT's"]], "BEB_cross_section_Å²": {"8 eV": 0.449, "10 eV": 1.42, "12 eV": 2.67, "15 eV": 5.3, "20 eV": 11.2, "30 eV": 20.2, "50 eV": 28.0, "70 eV": 30.0, "100 eV": 29.8, "200 eV": 24.6, "500 eV": 15.0, "1000 eV": 9.28}, "its_peak": {"eV": 80, "Å²": 30.2}, "BEB_rate_coefficient_for_Maxwellian_electrons_m³_per_s": {"kT = 2 eV": 1.7e-15, "kT = 3 eV": 9.2e-15, "kT = 5 eV": 4.6e-14, "kT = 10 eV": 2.1e-13}, "agreement": "Its first level, at 6.31 eV, is 3% above ωB97M-V's vertical ionisation energy. Its peak is 20% above that on Hartree–Fock's levels, and its rate at kT = 3 eV is 28% above theirs."}, "in_ωB97M-V": {"dipole_moment_D": 2.84, "mean_polarisability_Å³": 21.2}, "atoms_in_ωB97X-D3(BJ)_Å": "Co 0.000 0.000 0.000; C 0.010 -1.965 -0.764; C 1.088 -1.793 0.130; C 0.556 -1.440 1.425; C -0.852 -1.395 1.331; C -1.190 -1.658 -0.039; H 0.073 -2.239 -1.816; H 2.146 -1.911 -0.105; H 1.149 -1.250 2.320; H -1.552 -1.165 2.133; H -2.200 -1.678 -0.448; C -1.039 1.158 -0.743; O -1.709 1.959 -1.237; C 1.027 2.842 1.176; S 1.623 1.394 0.295; C 2.043 2.173 -1.268; H 0.683 2.497 2.160; H 0.184 3.300 0.641; H 1.842 3.570 1.302; H 2.389 1.377 -1.939; H 1.160 2.656 -1.710; H 2.848 2.908 -1.120", "notes_on_the_results": {"doubts": ["The double hybrid lies 0.80 eV outside the other functionals' range for the vertical ionisation energy. Either side may be wrong, as where one determinant describes a species badly.", "The triplet of CoCp(CO)(SMe2) lies too close to its singlet to be sure of its spin.", "In B2GP-PLYP-D3(BJ), CoCp(CO)(SMe2)⁺ at the neutral's structure slid away from the electronic state that it started in."]}, "run_times": ["ωB97X-D3(BJ) relaxations of a neutral species, with its vibrations, and its single points in four functionals and with spin–orbit coupling, and its ions at that structure, its Hartree–Fock orbitals and its dipole in small fields, in PySCF (22 atoms): 1,564 s on 16 vCPUs (AMD EPYC).", "ωB97X-D3(BJ) single points of a neutral and its cation, with the neutral's Hartree–Fock orbitals and G0W0 levels, in PySCF (22 atoms): 362 s on 16 vCPUs (Intel Xeon)."]}